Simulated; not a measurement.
{"formula": "SmPO4", "space_group": "P2_1/c", "property": "relaxed structure and ground state", "method": {"name": "r²SCANh", "program": "our DFT code", "in_general": "The crystal is relaxed with density functional theory in our DFT code, a plane-wave PAW code, using r²SCANh, a hybrid of r²SCAN with a tenth of exact exchange, with spin. DFT starts from a learned potential's guess (PET-MAD or PET-OMat) where that lies near the starting structure, and from the starting structure too where the guess goes far. A few collinear magnetic orders are tried wherever a moment survives, and the relaxation keeps the starting symmetry unless such an order lowers it. All this is at 0 K, for perfectly ordered crystals, without zero-point energy, spin–orbit coupling, a Hubbard U or long-range dispersion forces. Here r²SCAN relaxes each crystal first and searches its magnetic orders. r²SCANh then relaxes it again on a coarser k-mesh, and its energy is corrected to the usual mesh by the change that r²SCAN shows between the two. That leaves an error of about 2 meV per atom in an insulator, and up to 20 in a metal. Where both functionals give a crystal no moments and a gap of over 0.15 eV, and r²SCAN shows that the coarser mesh displaces its structure, that is corrected in the same way.", "caveats": ["Holding 4f in the core can leave false steps in formation energy against La and Lu, which keep it in the valence. We haven't measured them in r²SCANh. A frozen 4f shell overstates the lanthanides' contraction. In our r²SCAN tests against measured cells, insulators' volumes were typically 2% too large with Pr or Nd and 1 to 2% too small with Dy to Tm, against 0.5% too large with Y, La or Lu.", "Our PAW files hold the 4f electrons of Sm in the core, as those of a trivalent ion, so its 4f moments and levels are left out unless a method treats that shell by name."]}, "notes": ["Sm is calculated as trivalent, with its 4f electrons held in the core, so their moment and levels are left out. Its PAW file is pslibrary's, regenerated by Quantum ESPRESSO 7.5's atomic code with an added f projector that was set by agreement with VASP.", "Holding 4f in the core can leave false steps in formation energy against La and Lu, which keep it in the valence. We haven't measured them in r²SCANh. A frozen 4f shell overstates the lanthanides' contraction. In our r²SCAN tests against measured cells, insulators' volumes were typically 2% too large with Pr or Nd and 1 to 2% too small with Dy to Tm, against 0.5% too large with Y, La or Lu."], "values": {"volume_Å3_per_atom": 11.81, "density_g_per_cm3": 5.75, "band_gap_eV": 7.38, "least_direct_gap_eV": 7.42, "magnetic_order_without_4f_moments": "none"}, "structure": {"cell": {"a": 6.342, "b": 6.886, "c": 8.035, "beta": 126.11}, "sites": [["Sm", "4e", 0.1846, 0.1557, 0.2823], ["P", "4e", 0.3102, 0.6614, 0.1974], ["O", "4e", 0.1183, 0.6659, 0.6174], ["O", "4e", 0.1878, 0.5035, 0.2499], ["O", "4e", 0.3391, 0.6026, 0.0277], ["O", "4e", 0.4103, 0.2108, 0.1225]], "relaxed_in": "r²SCANh", "starting_structure": "a measured one from the Crystallography Open Database", "before_relaxation": {"space_group": "P2_1/c", "cell": {"a": 6.365, "b": 6.888, "c": 8.049, "beta": 126.3}, "sites": [["Sm", "4e", 0.1834, 0.1564, 0.2815], ["P", "4e", 0.3096, 0.6618, 0.1966], ["O", "4e", 0.1186, 0.6659, 0.6178], ["O", "4e", 0.1906, 0.502, 0.2501], ["O", "4e", 0.3354, 0.6025, 0.0252], ["O", "4e", 0.4104, 0.2125, 0.1217]]}}, "measured": ["Measured at an unlisted temperature: a = 6.365 Å, b = 6.888 Å, c = 8.049 Å and β = 126.30° (Ni et al., American Mineralogist 80, 21, 1995; COD 9001651). The relaxed volume is 0.3% smaller. In the measured cell, the relaxed fractional coordinates put every atom within 0.02 Å of its measured place."], "notes_on_the_results": {"notes": ["Relaxed SmPO₄: space group P2_1/c, 24 atoms in the primitive cell, 11.81 Å³ per atom, 5.75 g/cm³", "Neighbours: Sm has 9 O at 2.39 to 2.77 Å [1 more O at 3.20 Å]. P has 4 O (3 at 1.53 and 1 at 1.54 Å). O1 has 1 P at 1.54 Å and 3 Sm (1 at 2.49, 1 at 2.60 and 1 at 2.77 Å). O2 has 1 P at 1.53 Å and 2 Sm at 2.41 and 2.45 Å. O3 has 1 P at 1.53 Å and 2 Sm at 2.39 and 2.48 Å. O4 has 1 P at 1.53 Å and 2 Sm at 2.40 and 2.45 Å.", "Formation energy: −3.312 eV per atom, from rhombohedral Sm (space group R-3m), black P (space group Cmce; measured enthalpies start from red P or else from white P, which lies higher) and O₂ molecules.", "Magnetism: no moments. Sm's 4f moment is left out, since its 4f electrons are held in the core.", "r²SCAN had relaxed the crystal to 11.88 Å³ per atom.", "Band gap (r²SCANh): 7.38 eV, indirect, from the zone-boundary point k = (0.5, 0, 0) to Γ. The least direct gap is 7.42 eV, at Γ. On this structure r²SCAN's gap is 6.45 eV, and its least direct gap is 6.49 eV. Here k is in the reciprocal axes of the conventional cell."]}, "run_times": {"this_calculation": ["The learned potential PET-OMat, first guess at the structure, which DFT may not use (24 atoms): 10 s on 4 vCPUs (AMD EPYC).", "Our DFT code, r²SCAN single point, 2 runs (24 atoms): 6 s (12 k-points) and 18 s (36 k-points, spin-polarised) on 4 vCPUs (AMD EPYC).", "Our DFT code, r²SCAN single point, 2 runs (24 atoms, 144 k-points): 10 to 14 s each on 16 vCPUs (Intel Xeon).", "Our DFT code, r²SCAN relaxation (24 atoms, 36 k-points, 5 steps): 20 s on 16 vCPUs (Intel Xeon).", "Our DFT code, r²SCANh relaxation (24 atoms, 12 k-points, 5 steps): 4.0 min on 16 vCPUs (Intel Xeon).", "Our DFT code, r²SCAN single point with band energies (24 atoms, 36 k-points, bands at 98 k-points): 8 s on 16 vCPUs (AMD EPYC).", "Our DFT code, r²SCAN single point with band energies (24 atoms, 36 k-points, bands at 10 k-points): 12 s on 4 vCPUs (AMD EPYC).", "Our DFT code, r²SCANh single point with band energies (24 atoms, 3×3×3 k-mesh, bands at 5 k-points): 2.4 min on 16 vCPUs (Intel Xeon).", "Together these used 2.0 vCPU-hours."]}}